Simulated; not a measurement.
{"material": "amorphous Sb₁₂Te₈₈", "nominal_atomic_percent": {"Sb": 12.0, "Te": 88.0}, "how_its_cells_were_made": "A learned potential (a NEP) cooled 6 melts of about 100 atoms (starting temperature 1200 K) at 0.7 to 2.1 K/ps, under 0.3 GPa, and another, PET-MAD, annealed them. VASP, in r²SCAN+rVV10 without spin, then relaxed each glass's atoms and volume at 0 K. The melts were cooled under a load, which was chosen to bring six trial glasses near their measured densities. So fast a quench leaves more disorder than a real glass has, and the composition may really crystallise or unmix.", "remarks": ["Some of these results are doubtful; see the notes after them."], "cell": "Number 1 of 5. One cell's values scatter about the glass's.", "atoms_in_the_cell": {"Sb": 12, "Te": 88}, "structure": {"method": "A learned potential's quench, last relaxed in r²SCAN+rVV10 by our DFT code.", "cubic_cell_side_angstrom": 15.268, "positions_angstrom": {"Sb": [[3.73, 6.19, 6.67], [13.37, 4.73, 1.69], [5.48, 11.43, 9.48], [12.87, 8.4, 9.42], [5.67, 11.87, 0.6], [11.96, 3.85, 9.47], [2.03, 7.28, 2.91], [1.84, 12.73, 14.71], [5.86, 7.75, 14.23], [9.93, 15.03, 8.6], [5.54, 7.51, 10.1], [13.57, 12.38, 10.13]], "Te": [[1.7, 9.01, 9.53], [0.65, 13.76, 12.11], [3.18, 12.45, 2.28], [1.08, 3.09, 4.01], [4.3, 0.67, 10.96], [8.4, 8.0, 6.51], [7.35, 7.13, 1.2], [9.64, 12.09, 9.42], [6.83, 1.56, 6.08], [0.86, 11.49, 8.31], [4.52, 13.43, 13.8], [3.88, 9.02, 7.65], [11.14, 2.08, 5.11], [13.61, 1.36, 14.1], [11.99, 11.02, 8.1], [10.3, 12.73, 0.5], [4.01, 9.34, 0.78], [14.61, 11.42, 0.82], [0.8, 5.76, 5.01], [0.76, 2.03, 9.12], [8.05, 9.76, 2.67], [12.56, 8.44, 4.43], [14.4, 7.58, 1.7], [9.28, 6.65, 4.21], [9.71, 11.41, 4.5], [10.27, 0.64, 11.32], [9.65, 1.81, 14.9], [10.42, 8.41, 10.87], [10.42, 14.61, 4.74], [0.07, 5.87, 8.51], [3.24, 3.03, 7.05], [14.88, 8.78, 6.03], [4.64, 9.97, 11.85], [3.31, 15.26, 2.46], [6.37, 5.56, 7.92], [10.15, 4.43, 14.0], [12.08, 10.91, 3.18], [4.82, 3.57, 9.28], [2.84, 2.34, 13.42], [3.73, 3.31, 2.96], [5.43, 1.09, 15.26], [11.44, 12.92, 11.96], [13.9, 3.85, 7.16], [14.4, 9.91, 11.75], [6.04, 9.39, 5.33], [2.92, 6.37, 12.04], [1.0, 15.01, 7.45], [7.03, 1.87, 12.99], [7.34, 6.17, 11.98], [4.24, 0.53, 6.12], [13.87, 6.05, 10.93], [11.55, 7.22, 13.08], [1.41, 4.07, 11.79], [7.92, 14.18, 0.67], [0.73, 10.54, 4.15], [7.07, 11.9, 6.68], [6.27, 3.62, 1.12], [12.14, 1.65, 1.17], [14.13, 4.58, 14.25], [9.29, 3.31, 10.93], [13.73, 1.65, 10.7], [9.98, 2.69, 7.63], [7.1, 10.23, 13.44], [0.95, 0.31, 0.8], [0.54, 6.98, 14.57], [7.67, 4.25, 4.95], [5.79, 13.25, 4.66], [1.97, 9.72, 14.2], [13.34, 13.73, 13.94], [5.29, 4.23, 12.77], [7.45, 0.13, 3.59], [4.84, 6.8, 4.17], [7.53, 9.41, 9.32], [12.8, 14.94, 8.33], [14.65, 13.85, 2.31], [9.62, 10.04, 0.29], [11.91, 5.38, 5.64], [7.24, 13.19, 11.01], [12.97, 13.62, 5.77], [10.87, 6.54, 8.02], [2.57, 5.17, 1.07], [2.73, 13.78, 10.06], [12.66, 9.67, 13.97], [6.41, 15.13, 9.22], [14.78, 0.56, 5.14], [2.33, 11.9, 6.01], [8.56, 2.94, 2.66], [10.77, 5.72, 1.18]]}}, "density": {"method": "The volume that VASP's r²SCAN+rVV10 gave after the learned potential's quench.", "known_error": "It was about 4% under the measured density in 32 chalcogenide glasses and films.", "g_per_cm3": 5.92}, "thermal_conductivity": {"method": "Calculated by the harmonic theory of Allen and Feldman, in r²SCAN+rVV10 without spin, by our plane-wave PAW DFT code. That relaxed the cell's atoms again at its volume, to 0.003 eV/Å, and found its force constants by perturbation theory, at 300 eV and Γ. They were interpolated to 4×4×4 wavevectors. The long-ranged forces of the Born charges are left out in this cell, where the filled and empty levels at that k-point, which may be a defect's, lie within 0.5 eV, and the levels there are smeared by 0.05 eV. A mode's diffusivity sums its couplings to the others by the heat flux, and we gave that sum's delta function a Gaussian's standard deviation of 0.26 meV, which is four spacings of the lower half of the modes. The modes have Bose–Einstein statistics, and the structure is frozen at every temperature. Anharmonicity, the long free paths of sound waves, any electrons' heat and a film's interfaces are left out.", "known_error": "It usually reads low, and it failed its check on changes. For about 35 chalcogenide glasses and films at room temperature, it gave a median of about 0.75 of the measured value, and 0.6 to 1.15 for eight in ten. Most bulk selenides read about 0.7, as did Ge₂Sb₂Te₅, the best-measured film, while one laboratory's films and two Te-rich glasses mostly read high. It followed the changes among bulk Ge–Ga–Se glasses, but among like tellurides it did worse than assuming none. Other temperatures are unchecked, and many such glasses soften or crystallise below 600 K.", "at_300_k_w_per_m_k": 0.161, "along_x_y_and_z_at_300_k_w_per_m_k": [0.158, 0.171, 0.154], "by_temperature_w_per_m_k": {"100 K": 0.152, "150 K": 0.157, "200 K": 0.159, "250 K": 0.16, "300 K": 0.161, "400 K": 0.162, "500 K": 0.162, "600 K": 0.162}}, "notes_on_the_results": {"remarks": ["4 of the 6 melts showed Bragg peaks at first, and ended amorphous only when cooled again, faster.", "1 of the 6 melts ended with crystallites or stacked layers, and is left out."]}, "run_times": ["r²SCAN+rVV10 relaxation, perturbation theory and Allen–Feldman sums in our DFT code (100 atoms): 3,643 s on 16 vCPUs (AMD EPYC)."]}